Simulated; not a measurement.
{"formula": "YZn9In2", "space_group": "R-3m", "property": "optical response and colour of a metal", "method": {"name": "r²SCAN", "program": "dft", "known_error": "In our tests on 21 metals, its reflectance near 633 nm missed the measured one by 4 percentage points in the median, but by 19 to 28 in copper, TiN and AuAl₂, and in an earlier test by 38 in VN."}, "notes": ["The spectrum is that of independent particles, without local fields or spin–orbit coupling. The free electrons' damping isn't calculated, but taken as 0.1 eV. The transitions between bands are smeared by 0.1 eV, and their lifetimes, which would smooth peaks and dips, are left out.", "A reflectance is a flat surface's at normal incidence, and the colour is that of its mirror reflection in daylight. They and ε are means over polarisations. The film is free-standing and has that mean ε, and the sunlight is AM1.5G. The sphere is far smaller than the wavelength, and a value for a range is a mean over photon energy. The dip is the lowest clear local minimum from 390 to 750 nm, and its place is only rough.", "The lowest plasmon is taken as the first energy at which ε₁ rises through zero with an ε₂ under 2, or under 5 if that zero is sharp. The strongest peak of energy loss can lie far higher. Over 8 eV ε₁ often grazes zero, so the plasmon can be many eV wide, and another zero could have counted. Its energy hasn't been tested against measurement."], "structure": {"cell": {"a": 5.355, "c": 24.735}, "sites": [["Y", "3a", 0, 0, 0], ["Zn", "3b", 0, 0, 0.5], ["Zn", "6c", 0, 0, 0.3319], ["Zn", "18h", 0.1658, 0.8342, 0.25], ["In", "6c", 0, 0, 0.1384]], "relaxed_in": "r²SCAN", "starting_structure": "a calculated one from the Alexandria database"}, "values": {"unscreened_plasma_energy_of_free_electrons_eV": 5.29, "least_unscreened_plasma_energy_over_polarisations_eV": 4.45, "polarisation_of_plasmon_and_onset": "across c", "lowest_plasmon_eV": 12.24, "interband_onset_eV": null, "reflectance_percent": {"450 nm": 75, "550 nm": 74, "633 nm": 74, "650 nm": 74}, "permittivity_at_633_nm": {"ε1": -20, "ε2": 34}, "dip_in_reflectance": {"wavelength_nm": 580, "reflectance_percent": 73}, "interband_ε2": {"0.5 eV": 156, "0.75 eV": 119, "1 eV": 76, "1.25 eV": 52, "1.5 eV": 46, "2 eV": 32, "3 eV": 15, "5 eV": 2.8}, "plasmonic_quality_−ε1/ε2_at_633_nm": 0.58, "colour_CIELAB": {"L*": 89, "a*": -1, "b*": -1, "C*": 1}, "sunlight_absorbed_by_an_opaque_piece_percent": 23, "daylight_through_a_10_nm_film_percent": 10, "width_of_hyperbolic_range_eV": 0.0, "absorption_of_a_small_sphere_in_water_um2_per_um3": {"400 to 700 nm": 7.3, "700 to 1350 nm": 2.3}, "mean_interband_ε2_from_800_to_2500_nm": 84}, "ground_state": {"method": "r²SCAN", "program": "dft", "energy_above_hull_meV_per_atom": 101, "magnetic_order": "none"}, "notes_on_the_results": {"notes": ["The free electrons' plasma energy is 5.29 eV (5.7 across c and 4.5 along c). The plasmon is given for light polarised across c, where the crystal conducts best. With the transitions between bands, the lowest plasmon lies at 12.24 eV, where that polarisation's ε₁ rises through zero and ε₂, with the free electrons' part, is 0.56.", "For light polarised across c, the ε₂ of the transitions between bands is already over 1 at 0.3 eV, the lowest energy that is looked at, so no onset is given. A clear window, in which it stays under 1 just above the plasmon, is looked for only where the plasmon lies under 5 eV.", "At 633 nm, depending on the polarisation, it reflects 76% across c and 69% along c, a contrast of 7 points.", "The absorption of a small sphere of it in water has no strong, clear peak between 0.5 and 5 eV, but rises to 73 μm² per μm³ by 5 eV. The sphere's plasmon needs ε₁ near −3.5 and a small ε₂.", "From 0.60 eV to 0.85 eV, ε₁ is negative for one polarisation and positive for another. But to count as hyperbolic it has to be larger in size than ε₂ in both, and no such range is 0.05 eV wide. Within that stretch it comes nearest at 0.72 eV, where ε is −69 + 145i across c and 13 + 96i along c."]}, "run_times": {"this_property": ["r²SCAN single point with independent-particle optics (12 atoms, 320 k-points, 141 bands, k·p interpolation between the k-points): 70 s on 4 vCPUs (Intel Xeon)."]}}